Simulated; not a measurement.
{"formula": "Hf2WAu", "space_group": "P4/mmm", "property": "relaxed structure and formation energy", "method": {"name": "r²SCAN", "program": "dft", "known_error": "On alloys and other crystals with few anions or none in our tests, it missed measured formation enthalpies by 0.05 eV per atom and volumes by 1.5% on average. Its competing phases and elements may have used any of our builds. Put on one zero, their energies agreed within 0.13 meV per atom in nine of ten, but about one magnetic run in fifty ended in another state."}, "notes": ["A learned potential took the relaxation's first steps, and DFT finished it. No distortion of lower symmetry was looked for, except any that an order of spins or orbitals brings, so the crystal may be unstable against one.", "The values with spin–orbit coupling rest on a further run, with no atom moved. All the others leave it out.", "The hull is built from a list of measured and predicted phases of these elements, in the same method. Most of those were relaxed by a learned potential and then loosely by DFT, which in a few left the potential's cell as it was.", "In our tests the cohesive energies of 22 transition metals missed by 0.4 eV per atom on average, and a compound carries its elements' errors in proportion.", "The states at the Fermi level are averaged over about 0.1 eV.", "The formation energy is relative to hcp Hf, bcc W and fcc Au.", "Our list of phases has no other structure of this formula, so none was compared."], "values": {"formation_energy_eV_per_atom": -0.278, "energy_above_hull_meV_per_atom": 103, "cohesive_energy_eV_per_atom": 6.31, "band_gap_eV": 0.0, "states_at_fermi_level_per_eV_per_atom": 0.74, "unenhanced_sommerfeld_coefficient_mJ_per_K2_per_mol_of_atoms": 1.74, "density_g_per_cm3": 16.28, "volume_Å3_per_atom": 18.82, "magnetic_order": "none", "formation_energy_with_spin_orbit_eV_per_atom": -0.286, "band_gap_with_spin_orbit_eV": 0.0, "states_at_fermi_level_with_spin_orbit_per_eV_per_atom": 0.76, "dimensions_of_bonding": 3, "is_polar": false, "nearest_neighbours_Å": {"Hf–W": 2.85, "Hf–Au": 2.96}, "neighbours": {"Hf": "4 W at 2.85 Å, 4 Au at 2.96 Å and 6 Hf (1 at 3.12, 4 at 3.37 and 1 at 3.49 Å)", "W": "8 Hf at 2.85 Å, 2 Au at 3.31 Å and 4 W at 3.37 Å", "Au": "8 Hf at 2.96 Å, 2 W at 3.31 Å and 4 Au at 3.37 Å"}, "lowest_mixture_of_other_formulas": [{"formula": "Hf2Au", "space_group": "I4/mmm", "share_of_atoms": 0.375, "formation_energy_eV_per_atom": -0.461, "structure_is_from": "the Materials Project"}, {"formula": "HfW2", "space_group": "Fd-3m", "share_of_atoms": 0.375, "formation_energy_eV_per_atom": -0.166, "structure_is_from": "the Materials Project"}, {"formula": "HfAu", "space_group": "P4/nmm", "share_of_atoms": 0.25, "formation_energy_eV_per_atom": -0.584, "structure_is_from": "the Materials Project"}], "energy_above_that_mixture_meV_per_atom": 103}, "structure": {"cell": {"a": 3.373, "c": 6.615}, "sites": [["Hf", "2g", 0, 0, 0.2361], ["W", "1c", 0.5, 0.5, 0], ["Au", "1d", 0.5, 0.5, 0.5]], "relaxed_in": "r²SCAN", "before_relaxation": {"source": "a calculated one from the Alexandria database", "space_group": "P4/mmm", "cell": {"a": 3.388, "c": 6.647}, "sites": [["Hf", "2g", 0, 0, 0.236], ["W", "1c", 0.5, 0.5, 0], ["Au", "1d", 0.5, 0.5, 0.5]]}}, "notes_on_the_results": {"notes": ["No lower state came from starting with parallel or opposed spins."]}, "run_times": {"relaxation_and_ground_state": ["The learned potential PET-MAD, first guess at the structure, which DFT may not use (4 atoms): 11 s on 4 vCPUs (AMD EPYC).", "r²SCAN single point, 11 runs: from 6 s (4 atoms, 486 k-points, light settings) to 29 s (8 atoms, 256 k-points, spin-polarised, light settings) on 4 vCPUs (Intel Xeon), summing to 2.7 min.", "r²SCAN relaxation (4 atoms, 486 k-points, 5 steps): 12 s on 4 vCPUs (Intel Xeon).", "r²SCAN relaxation (4 atoms, 2,744 k-points, 6 steps): 17 s on 16 vCPUs (Intel Xeon).", "r²SCAN single point with band energies (4 atoms, 576 k-points, bands at 270 k-points): 23 s on 4 vCPUs (Intel Xeon).", "r²SCAN single point with density of states (4 atoms, 1,728 k-points): 16 s on 4 vCPUs (Intel Xeon).", "r²SCAN+SOC single point with density of states (4 atoms, 1,728 k-points): 18 s on 16 vCPUs (Intel Xeon).", "Together these used 24 vCPU-minutes."]}}